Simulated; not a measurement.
{"formula": "WB2", "space_group": "P6_3/mmc", "property": "phonon-limited electrical resistivity", "method": {"name": "Harmonic phonons and their coupling to the electrons by linear response in PBEsol, with spin–orbit coupling, and then the Boltzmann equation, whose result our own script scales to the converged plasma energy", "program": "dft", "known_error": "In our tests on 16 heavy metals it gave 0.6 to 1.3 times the measured resistivities, and typically 0.85 times."}, "notes": ["The mesh of phonons stands for a supercell 12 Å wide. The electrons' smearing of 0.4 eV, with which the phonons were calculated, can hide a weak charge-density wave. For the sums over the Fermi surface, the phonons and their coupling were interpolated onto a much denser mesh.", "The resistivity that is given without an axis is the inverse of the conductivity's mean over directions, the mean free path is a mean too, and the plasma energy a root mean square.", "In our tests on 19 superconductors, which were without spin–orbit coupling, λ in PBEsol missed the value inferred from experiment by a factor of 1.4 on average.", "It's in PBEsol since the DFT code's linear response in r²SCAN doesn't take spin–orbit coupling.", "The remaining notes are on the crystal's structure and ground state.", "A real form can lie above another if it is made at high pressure or temperature. DFT can also misrank two forms, as r²SCAN puts rutile above anatase, and hcp Co above bcc."], "caution": "Some of these results are doubtful; see the notes after them.", "structure": {"cell": {"a": 3.01, "c": 13.971}, "sites": [["W", "4f", "1/3", "2/3", 0.6354], ["B", "2b", 0, 0, 0.25], ["B", "2c", "1/3", "2/3", 0.25], ["B", "4f", "1/3", "2/3", 0.0232]], "relaxed_in": "r²SCAN", "starting_structure": "a measured one from the Crystallography Open Database"}, "values": {"resistivity_300K_microohm_cm": 12, "resistivity_by_axis_300K_microohm_cm": {"a": 16, "c": 8.4}, "resistivity_rise_300K_percent_per_K": 0.43, "resistivity_77K_microohm_cm": 1.3, "resistivity_of_8nm_wire_along_best_of_three_axes_300K_microohm_cm": null, "current_weighted_mean_free_path_300K_nm": 9.9, "drude_lifetime_300K_fs": 14, "electronic_thermal_conductivity_by_wiedemann_franz_300K_W_per_m_K": 61, "plasma_energy_eV": 5.5, "plasma_energy_by_axis_eV": {"a": 5.0, "c": 6.3}, "root_mean_square_fermi_speed_1e6_m_per_s": 0.64, "states_of_both_spins_at_fermi_level_per_eV_per_atom": 0.25, "electron_phonon_coupling_lambda": 0.36, "transport_electron_phonon_coupling": 0.4, "phonon_energy_below_which_half_of_the_transport_coupling_lies_meV": 21, "phonon_energy_below_which_half_of_the_resistivity_at_77K_lies_meV": 19}, "measured": ["Measured: resistivity 23.49 μΩ cm (polycrystal, 295 K, four-point probe)."], "ground_state": {"method": "r²SCAN", "program": "dft", "energy_above_hull_meV_per_atom": 34, "magnetic_order": "none"}, "notes_on_the_results": {"notes": ["The values aren't for the structure given, but for the one to which it relaxes again in PBEsol without spin–orbit coupling, where its volume is 0.8% smaller.", "In μΩ cm, the resistivity is 1207 times the transport coupling, λ_tr, over the square of the plasma energy in eV, times 0.82 for how fully 300 K excites the phonons, and times 0.92 for the rest: the current favours the states that scatter least, and the bands change within kT of the Fermi level. The rise with temperature and the value at 77 K are by Ziman's formula, which at 77 K lay 10 to 80% above the full Boltzmann equation in our tests.", "A square wire 8 nm wide along c, the best of three directions at right angles, would have 15.8 μΩ cm, if its walls scatter every electron diffusely. That isn't converged, so it isn't among the values.", "The mean free path isn't scaled to the converged plasma energy, and its convergence with the mesh for the Fermi surface wasn't checked. With an eighth of the points on the mesh for the Fermi surface, the resistivity comes out 6% lower, and changes by up to 12% along single directions, and the wire's differs by 75%. That is usually mostly the coarser mesh's own error, and no error bar. The full mesh's density of states is within 3% of the converged one. The phonons' own mesh wasn't refined. At q = (0, 0, 0.5) and q = (0.5, 0, 0.5) in the reciprocal axes of the cell that is given, where a distortion would double the primitive cell, the phonons are merely interpolated, so an instability there could be missed.", "The remaining notes are on the crystal's structure and ground state.", "The crystal lies 34 meV per atom above another structure of this formula, one from our own calculations in space group P6_3/mmc too but with its atoms arranged differently."]}, "run_times": {"this_property": ["PBEsol single point, 2 runs (12 atoms): 7 s (128 k-points) and 11 s (1,024 k-points) on 4 vCPUs (AMD EPYC).", "PBEsol relaxation (12 atoms, 432 k-points, 8 steps): 13 s on 4 vCPUs (AMD EPYC).", "PBEsol+SOC DFPT electron–phonon coupling with its ground state, Boltzmann resistivity and Eliashberg equations (12 atoms, 432 k-points, 16-point q-mesh, 8,192-point fine k- and q-mesh): 8.4 h on 60 vCPUs (Intel Xeon).", "Together these used 507 vCPU-hours."]}}